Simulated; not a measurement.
{"formula": "Y4AgAu2", "space_group": "R-3m", "property": "Mössbauer parameters", "of": {"nucleus": "197Au"}, "method": {"name": "r²SCAN", "program": "dft", "known_error": "Those of linear gold(I) were 11 to 38% too small, and those of square-planar gold(III) up to 1.9 mm/s off, most of all where the measured one is near zero."}, "notes": ["Spin–orbit coupling is left out, which can move the gradients at and beside Au. In our tests it moved some heavy elements' by next to nothing, and Bi's in Bi₂Se₃ by over half.", "The line was fitted to shifts from −1.47 to +2.45 mm/s, so one outside that range may be further off."], "structure": {"cell": {"a": 5.04, "c": 24.556}, "sites": [["Y", "6c", 0, 0, 0.1265], ["Y", "6c", 0, 0, 0.3774], ["Ag", "3a", 0, 0, 0], ["Au", "6c", 0, 0, 0.2474]], "relaxed_in": "r²SCAN", "starting_structure": "a calculated one from the Alexandria database"}, "values": {"sites": {"Au": {"isomer_shift_mm_per_s": null, "quadrupole_splitting_mm_per_s": 0.51, "Vzz_1e21_V_per_m2": 4.84, "asymmetry": 0, "Vzz_axis": "along c (towards a neighbouring Y)"}}}, "ground_state": {"method": "r²SCAN", "program": "dft", "energy_above_hull_meV_per_atom": 94, "magnetic_order": "none"}, "notes_on_the_results": {"notes": ["The parameters are for atoms at rest. Velocities are for the γ ray of 77.3 keV. The splitting has the sign of eQVzz, for the ground level's tabulated quadrupole moment Q of +547 mb (Stone, IAEA, INDC(NDS)-0833, 2021).", "At Au the isomer shift comes out as +6.27 mm/s.", "By Löwdin's projections in the DFT code, Au's d orbitals hold 9.54 electrons, and dxy + dx²−y² − (dxz + dyz)/2 − dz² is 0.00, with z along the axis of Vzz. These counts move charge from anions to cations, so they compare only between sites with like neighbours, and to about 0.03 electron. A positive imbalance makes Vzz more positive, but uneven p orbitals, which aren't counted, often outweigh it.", "The isomer shift is against a source in Pt, from the density at the nucleus by a straight line that is fitted to the measured shifts of 12 sites. It misses those by nearly a fifth of their range, so the shift isn't given as a value."]}, "run_times": {"this_property": ["r²SCAN single point with electric field gradients (7 atoms, 2,048 k-points): 55 s on 4 vCPUs (Intel Xeon).", "r²SCAN single point with electric field gradients on a coarser k-mesh as a check (7 atoms, 1,323 k-points): 75 s on 4 vCPUs (Intel Xeon).", "r²SCAN single point (7 atoms, 500 k-points): 24 s on 4 vCPUs (Intel Xeon).", "Together these used 10 vCPU-minutes."]}}